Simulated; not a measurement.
{"formula": "Ca5Te3O14", "space_group": "Cmce", "property": "band gap under pressure", "method": {"name": "r²SCAN, from cells of slightly less and more volume with the shape and atoms relaxed, at 0 K", "program": "dft", "known_error": "In our tests of r²SCAN on nine mostly stiff crystals without moments, the gap's dE/d ln V was on average 1.0 eV from the measured one and its dE/dP 7 meV per GPa, though a soft crystal's error per GPa can be many times that."}, "notes": ["The slopes leave out spin–orbit coupling, which can change them.", "The remaining notes are on the crystal's structure and ground state.", "The gap in r²SCAN is typically 20 to 30% too narrow, by our tests."], "structure": {"cell": {"a": 10.443, "b": 10.397, "c": 10.477}, "sites": [["Ca", "4a", 0, 0, 0], ["Ca", "8e", 0.25, 0.0178, 0.25], ["Ca", "8f", 0, 0.2457, 0.7738], ["Te", "4b", 0.5, 0, 0], ["Te", "8c", 0.25, 0.25, 0], ["O", "8f", 0, 0.0552, 0.6695], ["O", "16g", 0.1272, 0.1206, 0.4367], ["O", "16g", 0.143, 0.1798, 0.1295], ["O", "16g", 0.165, 0.1317, 0.8879]], "relaxed_in": "r²SCAN", "starting_structure": "a calculated one from the Materials Project"}, "values": {"gap_slope_with_pressure_meV_per_GPa": 43.6, "gap_slope_with_log_volume_eV": -5.58, "least_direct_gap_slope_with_log_volume_eV": -5.7, "hydrostatic_bulk_modulus_GPa": 128}, "ground_state": {"method": "r²SCAN", "program": "dft", "energy_above_hull_meV_per_atom": 0, "band_gap_eV": 2.61, "band_gap_with_spin_orbit_eV": 2.62, "magnetic_order": "none"}, "notes_on_the_results": {"notes": ["With 2% less and more volume (steps of 0.02 in ln V), and the shape and atoms relaxed, the pressure changes by +2.68 and −2.44 GPa, which is a bulk modulus of 128 GPa. Each 1% of volume changes a by 0.32%, b by 0.29% and c by 0.39%.", "The r²SCAN gap changes by +113 meV when squeezed and by −110 meV when stretched, so dE/d ln V is −5.58 eV and dE/dP is 43.6 meV per GPa.", "The least direct gap changes by +115 meV when squeezed and by −113 meV when stretched, so its dE/d ln V is −5.70 eV and its dE/dP is 44.5 meV per GPa."]}, "run_times": {"this_property": ["r²SCAN relaxation in a fixed cell, 6 runs (44 atoms, 72 k-points): from 22 s (2 steps) to 36 s (4 steps) on 16 vCPUs (AMD EPYC), summing to 2.9 min.", "r²SCAN single point with band energies, 3 runs (44 atoms, bands at 12 k-points): from 13 s (32 k-points) to 15 s (3×3×3 k-mesh) on 16 vCPUs (AMD EPYC), summing to 42 s.", "Together these used 57 vCPU-minutes."]}}